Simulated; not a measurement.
{"series": "Guests put into the same voids of amorphous Ta₄₀W₃₅Si₂₅, in which only the guest changes", "guest": "Sb", "host": "amorphous Ta₄₀W₃₅Si₂₅", "what": "One extra Sb atom, put in turn into each cell's roomiest void and the roomiest that lies 4.5 Å or more from that, and the lowest way that was found out of the place in which it comes to rest. That can be the site of a host atom, which it has pushed away. These are single hops, often uphill or with neighbours moving too, and not a path across the film.", "method": "Plane-wave PAW DFT in our DFT code, in neutral cells at the host's own lattice, with a Gaussian smearing of 0.1 eV and no vibrational terms. r²SCAN relaxed the atoms to about 0.025 eV/Å, and ran climbing-image elastic bands to 0.06, at the one k-point (¼, ¼, ¼) and without the program's default test that a top has only one unstable direction. Its energies are single points with a search for lower electronic states, on a shifted 2×2×2 mesh, with a smooth cutoff centred on 510 eV, and are extrapolated to no smearing. PBEsol and RPBE have the same structures, scaled to the host's volume in that functional, with no relaxation or search of their own, so a very low barrier can come out negative. They start from r²SCAN's state, or for a foreign guest from V to Ni afresh, with a moment on it.", "search": "The learned potential PET-MAD-S 1.6 let the guest fall, up to six times, to any lower state that it found within 2 Å or behind a barrier under 0.3 eV. It then pulled it in up to 16 directions until it rested in a well 2 Å or more away, and relaxed up to six of those paths. r²SCAN ran up to four of the lowest. From r²SCAN's start, another learned potential then made bands to up to 32 points around the guest, and r²SCAN ran up to three of the lowest. Where r²SCAN met a lower start, both searches proposed again from there, for up to six rounds in all. r²SCAN's lowest band from the last start that moves the guest 1.8 Å or more is given, with any that ends in a well preferred. In 1 of the voids a like guest's result pointed to a much lower path or site, so its path, or its whole structure with this guest in its place, was tried too, with more rounds from any lower start. ", "definitions": "The solution energy is the cell's with the guest, less the host's and that of an atom of the guest's element. Where the host relaxed to a lower state once the guest was taken out, that state is the reference (host_settled_by_eV). The barrier is the path's top over its start, and the top over the element is the sum of those two. Any settling of the glass along the path counts in its top and end. Where the guest's resting place includes the chief moves of a still lower state, which the same cell reached once a guest was taken out in another run, that one is the reference (host_settled_in_another_run_by_eV). An element's reference is its crystal, relaxed in each functional: rhombohedral Sb. A rate is (kT/h) exp(−barrier/kT), with that prefactor assumed, for a guest that is already at the start. It ignores the hop back, and so is no rate of diffusion. Neighbours lie within 0.45 Å of the sum of the two covalent radii. Charges and volumes are Bader's, and are null where the program warned of unstable basins at or beside the guest, and for Be, whose charges proved erratic. Moments are Hirshfeld's, and in a host that is otherwise no magnet a small one on the cell alone may be an artefact. atoms_near lists those within 3.6 Å of the guest, by their x, y and z from it in Å. band is at the one k-point, and gives each image's distance of the guest from its start in Å, and its energy in eV. Of the other bands, an unfinished one was usually stopped as too high, so its top is no saddle, and one to no well ends under 0.05 eV below its top. band's_warnings are the program's own codes. estimated_change_at_a_relaxed_volume_eV comes from the pressures and the bulk modulus, and isn't included in any value.", "lab_check": "This missed its check. It rests on three loose measurements of Cu's activation energy, with a mark of 25% on average. The last probably includes the energy of solution, and our mean top over the element is 58% under it. We found no value that we could use for amorphous Ta–N, Ta–Si–N, Ti–Si–N, W–N or a carbide. In 32 scored cases in metallic glasses the same barrier was on average 53% off, and too low in all. So these single hops' barriers and rates shouldn't be taken for those of long-range diffusion. No solution energy was checked.", "known_errors": "Sites differ, so in nitrides and carbides a case's mean solution energy has a standard error of about 0.24 eV (34% of its typical size), and its mean barrier one of 0.23 eV (18%). In other hosts those are 0.16 eV (26%) and 0.18 eV (16%). A missed path leaves a barrier too high, and a missed site leaves a solution energy too high and usually its barrier too low. A settling of the glass that no run exposed counts as binding, and leaves a solution energy too low. The later rounds of the search lowered the first round's top by over 0.1 eV in 161 of 791 voids. In 5% of hops the motion across the top is chiefly the host's, so the barrier of the guest's own step may differ. In 15 cases, a search twice as hard from another seed moved 90 solution energies by a mean of 0.24 eV (31% of their mean size): 22 down and 14 up by over 0.1 eV, and at worst by 2.0. It moved 88 barriers by a mean of 0.29 eV (22% of their mean size): 22 down and 24 up by over 0.1 eV, and at worst by 2.5. It moved those 15 cases' mean barriers by a mean of 0.16 eV (12% of their mean size). Going from the one k-point to the mesh moved 1309 barriers of voids and vacancies by a mean of 0.05 eV (5% of their mean size), and a 3×3×3 mesh then moved 16 voids' barriers by a mean of 0.02 eV (1% of their mean size). VASP's r²SCAN, on the same structures, differed from 23 barriers by a mean of 0.005 eV (0.5% of their mean size). The test of a top's order left 13 voids' barriers unchanged, 12 of them in metallic glasses. Three more, in trial cells of nitrides, gave no comparison, as the repeat found a lower start. No larger cell was tried.", "the_host": {"cells": "3 periodic cells with no surface, chosen from four or five for a low energy and no strong Bragg peak, though so small a cell can be partly ordered or demixed. Learned potentials quenched them from the melt (NEP89, under 1 GPa, at about 4 and 60 K/ps). The learned PET-MAD-S 1.6 annealed each briefly and kept whichever of 570 or more local disturbances, swaps of unlike atoms among them, lowered it, and r²SCAN relaxed it to about zero stress. Such a glass can still settle further, and a deposited film can be more porous, less pure or crystalline.", "atoms_in_a_cell": {"Si": 25, "Ta": 40, "W": 35}, "in_r²SCAN_without_spin": {"density_g_cm3": 14.7, "one_cell's_rough_bulk_modulus_GPa": 240, "states_at_the_Fermi_level_per_eV_and_atom": 0.52, "mean_Bader_charges_e": {"Si": -0.92, "Ta": 0.78, "W": -0.23}}}, "over_the_voids": {"solution_energy_eV": {"count": 6, "mean": {"r²SCAN": 1.84, "PBEsol": 1.63, "RPBE": 1.88}, "r²SCAN's_range": [1.09, 2.81], "r²SCAN's_standard_error": 0.3, "methods'_agreement_beyond_0.05_eV": {"on_each_member's_sign": {"agree": 6, "disagree": 0}, "on_each_pair's_order": {"agree": 12, "disagree": 0, "too_close_to_tell": 3}}}, "barrier_eV": {"count": 6, "mean": {"PBEsol": 1.68, "RPBE": 1.59}, "r²SCAN's_range": [0.59, 3.43], "r²SCAN's_standard_error": 0.39, "methods'_agreement_beyond_0.05_eV": {"on_each_member's_sign": {"agree": 6, "disagree": 0}, "on_each_pair's_order": {"agree": 14, "disagree": 0, "too_close_to_tell": 1}}}, "top_over_the_element_eV": {"count": 6, "mean": {"r²SCAN": 3.57, "PBEsol": 3.31, "RPBE": 3.46}, "r²SCAN's_range": [2.79, 4.52], "r²SCAN's_standard_error": 0.24, "methods'_agreement_beyond_0.05_eV": {"on_each_member's_sign": {"agree": 6, "disagree": 0}, "on_each_pair's_order": {"agree": 14, "disagree": 0, "too_close_to_tell": 1}}}}, "voids": [{"cell": 1, "took_the_site_of_a_host_atom": "Si", "doubts": ["Some of these results are doubtful; see the notes after them."], "solution_energy_eV": {"r²SCAN": 1.16, "PBEsol": 1.05, "RPBE": 1.3}, "end_over_start_eV": {"PBEsol": 0.9, "RPBE": 0.91}, "log10_of_the_hop's_rate_per_s": {"100 °C": {"r²SCAN": -15.0, "PBEsol": -15.1, "RPBE": -13.5, "spread": 1.6}, "400 °C": {"r²SCAN": -2.3, "PBEsol": -2.4, "RPBE": -1.5, "spread": 0.9}}, "in_r²SCAN": {"start's_distance_from_the_void_Å": 1.6, "at_the_start": {"neighbours": {"Si": {"count": 1, "shortest_Å": 2.55, "mean_Å": 2.55}, "Ta": {"count": 5, "shortest_Å": 2.65, "mean_Å": 2.89}, "W": {"count": 2, "shortest_Å": 2.69, "mean_Å": 2.79}}, "charge_e": -0.49, "volume_Å³": 21.2, "moment_μB": 0.0}, "host_atoms_displaced_over_1_Å_at_the_start": {"Si": 1}, "rise_in_the_cell's_pressure_on_insertion_GPa": 3.14, "estimated_change_at_a_relaxed_volume_eV": {"solution_energy": -0.21, "barrier": -0.03}, "at_the_top": {"neighbours": {"Si": {"count": 1, "shortest_Å": 2.53, "mean_Å": 2.53}, "Ta": {"count": 5, "shortest_Å": 2.62, "mean_Å": 2.98}, "W": {"count": 3, "shortest_Å": 2.64, "mean_Å": 2.73}}, "charge_e": -0.55, "volume_Å³": 20.8, "moment_μB": 0.0, "atoms_near": "Si 1.12 2.25 0.30; Ta 1.30 -2.05 0.99; W -2.62 -0.17 -0.28; W -1.00 0.38 -2.44; Ta 0.97 -1.63 -2.11; W 0.76 1.11 2.54; Ta -1.55 2.53 0.29; Ta -0.95 -1.50 2.53; Si -1.99 -2.45 0.00; Si -2.48 0.73 2.15; Ta 2.49 0.78 -2.14"}, "moving_most_across_the_top": "Ta, 2.6 Å from the guest", "at_the_end": {"neighbours": {"Si": {"count": 2, "shortest_Å": 2.66, "mean_Å": 2.77}, "Ta": {"count": 5, "shortest_Å": 2.65, "mean_Å": 2.88}, "W": {"count": 2, "shortest_Å": 2.67, "mean_Å": 2.72}}, "charge_e": -0.52, "volume_Å³": 20.5, "moment_μB": 0.0}, "jump_Å": 2.61, "neighbours_left_behind": 6, "other_atoms_that_moved_over_1_Å": ["Ta 2.6"], "band": [[0.0, 0.0], [0.6, 0.28], [1.1, 1.06], [1.4, 1.41], [1.6, 2.12], [1.4, 2.04], [1.3, 1.79], [1.2, 1.49], [1.4, 2.02], [2.1, 1.67], [2.6, 1.08]], "other_bands'_tops_eV": ["2.88", "2.88", "3.02 (unfinished)", "3.05 (unfinished)", "3.20 (unfinished)", "3.21 (unfinished)", "3.25 (unfinished)", "4.01 (unfinished)"], "moved_with_spin": false, "rise_in_the_cell's_pressure_from_start_to_top_GPa": 0.24}, "notes_on_the_results": {"doubts": ["The motion across the top is chiefly that of other atoms, so the barrier of the hopping atom's own step may differ."]}}, {"cell": 1, "took_the_site_of_a_host_atom": "Si", "solution_energy_eV": {"r²SCAN": 1.09, "PBEsol": 1.03, "RPBE": 1.25}, "barrier_eV": {"r²SCAN": 3.43, "PBEsol": 3.15, "RPBE": 3.05}, "top_over_the_element_eV": {"r²SCAN": 4.52, "PBEsol": 4.18, "RPBE": 4.3}, "end_over_start_eV": {"r²SCAN": 3.14, "PBEsol": 2.92, "RPBE": 2.72}, "log10_of_the_hop's_rate_per_s": {"100 °C": {"r²SCAN": -33.4, "PBEsol": -29.7, "RPBE": -28.3, "spread": 5.1}, "400 °C": {"r²SCAN": -12.5, "PBEsol": -10.5, "RPBE": -9.7, "spread": 2.8}}, "in_r²SCAN": {"start's_distance_from_the_void_Å": 2.2, "at_the_start": {"neighbours": {"Si": {"count": 2, "shortest_Å": 2.86, "mean_Å": 2.87}, "Ta": {"count": 5, "shortest_Å": 2.72, "mean_Å": 2.95}, "W": {"count": 4, "shortest_Å": 2.68, "mean_Å": 2.91}}, "charge_e": -0.51, "volume_Å³": 20.9, "moment_μB": 0.0}, "host_atoms_displaced_over_1_Å_at_the_start": {"Si": 1}, "rise_in_the_cell's_pressure_on_insertion_GPa": 3.11, "estimated_change_at_a_relaxed_volume_eV": {"solution_energy": -0.2, "barrier": -0.09}, "at_the_top": {"neighbours": {"Si": {"count": 2, "shortest_Å": 2.63, "mean_Å": 2.65}, "Ta": {"count": 6, "shortest_Å": 2.69, "mean_Å": 2.99}, "W": {"count": 1, "shortest_Å": 3.38, "mean_Å": 3.38}}, "charge_e": -0.44, "volume_Å³": 21.8, "moment_μB": 0.0}, "moving_most_across_the_top": "the guest", "at_the_end": {"neighbours": {"Si": {"count": 2, "shortest_Å": 2.57, "mean_Å": 2.72}, "Ta": {"count": 5, "shortest_Å": 2.65, "mean_Å": 2.87}, "W": {"count": 2, "shortest_Å": 2.77, "mean_Å": 2.89}}, "charge_e": -0.48, "volume_Å³": 20.8, "moment_μB": 0.0}, "jump_Å": 3.62, "neighbours_left_behind": 10, "other_atoms_that_moved_over_1_Å": ["Si 2.3"], "band": [[0.0, 0.0], [0.1, 0.28], [0.7, 1.14], [1.6, 1.74], [2.0, 1.77], [2.2, 2.31], [2.3, 2.81], [3.0, 3.39], [3.6, 2.88], [3.6, 2.91], [3.6, 2.93]], "band's_warnings": ["neb_end_point"], "other_bands'_tops_eV": ["4.06 (unfinished)", "4.67 (unfinished)", "5.99 (unfinished)"], "moved_with_spin": false, "rise_in_the_cell's_pressure_from_start_to_top_GPa": 0.62}}, {"cell": 2, "solution_energy_eV": {"r²SCAN": 2.81, "PBEsol": 2.55, "RPBE": 2.71}, "barrier_eV": {"r²SCAN": 0.59, "PBEsol": 0.59, "RPBE": 0.53}, "top_over_the_element_eV": {"r²SCAN": 3.4, "PBEsol": 3.13, "RPBE": 3.24}, "end_over_start_eV": {"r²SCAN": -0.05, "PBEsol": 0.03, "RPBE": -0.01}, "log10_of_the_hop's_rate_per_s": {"100 °C": {"r²SCAN": 4.9, "PBEsol": 5.0, "RPBE": 5.7, "spread": 0.8}, "400 °C": {"r²SCAN": 8.7, "PBEsol": 8.8, "RPBE": 9.2, "spread": 0.5}}, "in_r²SCAN": {"start's_distance_from_the_void_Å": 0.4, "at_the_start": {"neighbours": {"Si": {"count": 2, "shortest_Å": 2.63, "mean_Å": 2.63}, "Ta": {"count": 4, "shortest_Å": 2.61, "mean_Å": 2.69}, "W": {"count": 3, "shortest_Å": 2.65, "mean_Å": 2.84}}, "charge_e": -0.7, "volume_Å³": 19.1, "moment_μB": 0.0, "atoms_near": "Ta 1.84 0.74 -1.69; Si -2.18 -1.07 1.00; Ta 0.65 -0.68 2.45; Si -0.89 1.71 -1.80; W -1.43 1.44 1.70; Ta 0.17 -2.61 -0.58; W 1.28 2.14 1.01; Ta -1.85 -0.81 -2.00; W 3.08 0.12 0.76; Si 0.51 -1.38 -2.96; Si 2.27 -2.33 0.98"}, "host_atoms_displaced_over_1_Å_at_the_start": {}, "rise_in_the_cell's_pressure_on_insertion_GPa": 3.15, "estimated_change_at_a_relaxed_volume_eV": {"solution_energy": -0.21, "barrier": -0.05}, "at_the_top": {"neighbours": {"Si": {"count": 2, "shortest_Å": 2.67, "mean_Å": 2.75}, "Ta": {"count": 5, "shortest_Å": 2.7, "mean_Å": 2.79}, "W": {"count": 3, "shortest_Å": 2.57, "mean_Å": 2.9}}, "charge_e": -0.69, "volume_Å³": 20.1, "moment_μB": 0.0}, "moving_most_across_the_top": "Si, 2.8 Å from the guest", "at_the_end": {"neighbours": {"Si": {"count": 1, "shortest_Å": 2.64, "mean_Å": 2.64}, "Ta": {"count": 7, "shortest_Å": 2.71, "mean_Å": 2.95}, "W": {"count": 3, "shortest_Å": 2.72, "mean_Å": 2.85}}, "charge_e": -0.7, "volume_Å³": 21.0, "moment_μB": 0.0}, "jump_Å": 2.01, "neighbours_left_behind": 4, "other_atoms_that_moved_over_1_Å": ["Si 2.1", "Ta 1.5"], "band": [[0.0, 0.0], [0.4, 0.04], [0.6, 0.12], [0.6, 0.59], [0.6, 0.74], [0.6], [0.6, 0.65], [0.9, 0.57], [1.5, 0.21], [1.9, -0.03], [2.0, -0.06]], "other_bands'_tops_eV": ["1.13", "1.22 (unfinished)", "1.91 (unfinished)", "2.44 (unfinished)"], "moved_with_spin": false, "rise_in_the_cell's_pressure_from_start_to_top_GPa": 0.35}}, {"cell": 2, "took_the_site_of_a_host_atom": "Si", "solution_energy_eV": {"r²SCAN": 2.49, "PBEsol": 2.2, "RPBE": 2.46}, "barrier_eV": {"r²SCAN": 1.38, "PBEsol": 1.39, "RPBE": 1.19}, "top_over_the_element_eV": {"r²SCAN": 3.87, "PBEsol": 3.59, "RPBE": 3.65}, "end_over_start_eV": {"r²SCAN": 0.41, "PBEsol": 0.49, "RPBE": 0.35}, "log10_of_the_hop's_rate_per_s": {"100 °C": {"r²SCAN": -5.7, "PBEsol": -5.9, "RPBE": -3.1, "spread": 2.8}, "400 °C": {"r²SCAN": 2.8, "PBEsol": 2.7, "RPBE": 4.3, "spread": 1.6}}, "in_r²SCAN": {"start's_distance_from_the_void_Å": 1.5, "at_the_start": {"neighbours": {"Si": {"count": 1, "shortest_Å": 2.63, "mean_Å": 2.63}, "Ta": {"count": 7, "shortest_Å": 2.74, "mean_Å": 2.89}, "W": {"count": 2, "shortest_Å": 2.6, "mean_Å": 2.9}}, "charge_e": -0.81, "volume_Å³": 21.5, "moment_μB": 0.0}, "host_atoms_displaced_over_1_Å_at_the_start": {"Si": 1}, "rise_in_the_cell's_pressure_on_insertion_GPa": 2.92, "estimated_change_at_a_relaxed_volume_eV": {"solution_energy": -0.18, "barrier": -0.19}, "at_the_top": {"neighbours": {"Si": {"count": 1, "shortest_Å": 2.55, "mean_Å": 2.55}, "Ta": {"count": 6, "shortest_Å": 2.59, "mean_Å": 3.04}, "W": {"count": 1, "shortest_Å": 2.52, "mean_Å": 2.52}}, "charge_e": -0.64, "volume_Å³": 21.8, "moment_μB": 0.0}, "moving_most_across_the_top": "the guest", "at_the_end": {"neighbours": {"Si": {"count": 2, "shortest_Å": 2.47, "mean_Å": 2.64}, "Ta": {"count": 8, "shortest_Å": 2.82, "mean_Å": 3.04}, "W": {"count": 1, "shortest_Å": 2.61, "mean_Å": 2.61}}, "charge_e": -0.71, "volume_Å³": 21.6, "moment_μB": 0.0}, "jump_Å": 3.16, "neighbours_left_behind": 7, "other_atoms_that_moved_over_1_Å": ["Si 2.0", "Si 1.9"], "band": [[0.0, 0.0], [0.2, 0.12], [0.7, 0.46], [1.1, 0.6], [1.3, 0.66], [1.6, 0.99], [2.2, 1.34], [2.8, 1.08], [2.9, 1.09], [3.0, 0.62], [3.2, 0.47]], "other_bands'_tops_eV": ["1.61 (unfinished)", "2.40 (unfinished)", "3.42 (unfinished)", "3.73 (unfinished)"], "moved_with_spin": false, "rise_in_the_cell's_pressure_from_start_to_top_GPa": 1.26}}, {"cell": 3, "solution_energy_eV": {"r²SCAN": 1.34, "PBEsol": 1.06, "RPBE": 1.45}, "barrier_eV": {"r²SCAN": 1.45, "PBEsol": 1.44, "RPBE": 1.4}, "top_over_the_element_eV": {"r²SCAN": 2.79, "PBEsol": 2.51, "RPBE": 2.85}, "end_over_start_eV": {"r²SCAN": 0.35, "PBEsol": 0.48, "RPBE": 0.35}, "log10_of_the_hop's_rate_per_s": {"100 °C": {"r²SCAN": -6.7, "PBEsol": -6.6, "RPBE": -6.0, "spread": 0.7}, "400 °C": {"r²SCAN": 2.3, "PBEsol": 2.3, "RPBE": 2.7, "spread": 0.4}}, "host_settled_in_another_run_by_eV": {"r²SCAN": 0.33}, "in_r²SCAN": {"start's_distance_from_the_void_Å": 1.1, "at_the_start": {"neighbours": {"Si": {"count": 1, "shortest_Å": 2.59, "mean_Å": 2.59}, "Ta": {"count": 5, "shortest_Å": 2.62, "mean_Å": 2.79}, "W": {"count": 2, "shortest_Å": 2.93, "mean_Å": 2.95}}, "charge_e": -0.72, "volume_Å³": 21.7, "moment_μB": 0.0, "atoms_near": "Si 1.13 2.25 0.59; Ta 1.54 0.92 -1.91; Ta -2.56 0.18 0.68; Ta 0.34 -1.78 2.05; Ta 0.26 -2.72 -0.76; W -1.36 0.31 -2.58; W 2.74 -1.10 0.33; Ta -0.42 1.47 2.69; Si -2.33 -1.79 -1.31; Si 1.90 0.28 2.72; Si -2.22 2.20 -1.34"}, "host_atoms_displaced_over_1_Å_at_the_start": {"Si": 1, "Ta": 1}, "rise_in_the_cell's_pressure_on_insertion_GPa": 2.41, "estimated_change_at_a_relaxed_volume_eV": {"solution_energy": -0.16, "barrier": -0.02}, "at_the_top": {"neighbours": {"Si": {"count": 1, "shortest_Å": 2.52, "mean_Å": 2.52}, "Ta": {"count": 5, "shortest_Å": 2.63, "mean_Å": 2.79}, "W": {"count": 2, "shortest_Å": 2.74, "mean_Å": 2.94}}, "charge_e": -0.87, "volume_Å³": 22.1, "moment_μB": 0.0, "atoms_near": "Si -0.72 2.41 -0.16; Ta 1.21 1.13 -2.05; Ta 0.07 -1.81 1.98; W 2.51 -1.08 0.21; Ta -2.69 0.11 0.53; Ta -0.04 -2.65 -0.87; Ta -0.69 1.51 2.62; Si 1.63 0.31 2.62; W -1.67 0.30 -2.63; Si -2.60 -1.82 -1.42"}, "moving_most_across_the_top": "Si, 2.5 Å from the guest", "at_the_end": {"neighbours": {"Si": {"count": 1, "shortest_Å": 2.83, "mean_Å": 2.83}, "Ta": {"count": 7, "shortest_Å": 2.66, "mean_Å": 2.9}, "W": {"count": 1, "shortest_Å": 2.99, "mean_Å": 2.99}}, "charge_e": -0.79, "volume_Å³": 22.1, "moment_μB": 0.0}, "jump_Å": 2.08, "neighbours_left_behind": 5, "other_atoms_that_moved_over_1_Å": ["Si 3.1", "Si 1.4", "Ta 1.2"], "band": [[0.0, 0.0], [0.2, 0.71], [0.2, 1.42], [0.3, 1.51], [0.5, 1.32], [0.8, 1.06], [1.4, 1.13], [2.0, 1.12], [2.2, 0.88], [2.1, 0.74], [2.1, 0.59]], "other_bands'_tops_eV": ["1.51", "1.78", "1.84 (unfinished)", "1.84 (unfinished)", "2.32 (unfinished)", "5.18 (unfinished)"], "moved_with_spin": false, "rise_in_the_cell's_pressure_from_start_to_top_GPa": 0.15}}, {"cell": 3, "took_the_site_of_a_host_atom": "Si", "solution_energy_eV": {"r²SCAN": 2.12, "PBEsol": 1.88, "RPBE": 2.08}, "barrier_eV": {"r²SCAN": 1.51, "PBEsol": 1.45, "RPBE": 1.41}, "top_over_the_element_eV": {"r²SCAN": 3.63, "PBEsol": 3.32, "RPBE": 3.49}, "end_over_start_eV": {"r²SCAN": 0.57, "PBEsol": 0.68, "RPBE": 0.65}, "log10_of_the_hop's_rate_per_s": {"100 °C": {"r²SCAN": -7.4, "PBEsol": -6.7, "RPBE": -6.1, "spread": 1.3}, "400 °C": {"r²SCAN": 1.9, "PBEsol": 2.3, "RPBE": 2.6, "spread": 0.7}}, "in_r²SCAN": {"start's_distance_from_the_void_Å": 1.3, "at_the_start": {"neighbours": {"Ta": {"count": 5, "shortest_Å": 2.72, "mean_Å": 2.9}, "W": {"count": 3, "shortest_Å": 2.71, "mean_Å": 2.73}}, "charge_e": -0.71, "volume_Å³": 21.5, "moment_μB": 0.0}, "host_atoms_displaced_over_1_Å_at_the_start": {"Si": 2}, "rise_in_the_cell's_pressure_on_insertion_GPa": 3.5, "estimated_change_at_a_relaxed_volume_eV": {"solution_energy": -0.26, "barrier": -0.04}, "at_the_top": {"neighbours": {"Si": {"count": 1, "shortest_Å": 2.53, "mean_Å": 2.53}, "Ta": {"count": 4, "shortest_Å": 2.62, "mean_Å": 2.74}, "W": {"count": 3, "shortest_Å": 2.58, "mean_Å": 2.8}}, "charge_e": -0.69, "volume_Å³": 20.3, "moment_μB": 0.0}, "moving_most_across_the_top": "Si, 2.5 Å from the guest", "at_the_end": {"neighbours": {"Si": {"count": 1, "shortest_Å": 2.83, "mean_Å": 2.83}, "Ta": {"count": 5, "shortest_Å": 2.6, "mean_Å": 2.77}, "W": {"count": 2, "shortest_Å": 2.68, "mean_Å": 2.73}}, "charge_e": -0.8, "volume_Å³": 21.1, "moment_μB": 0.0}, "jump_Å": 2.29, "neighbours_left_behind": 4, "other_atoms_that_moved_over_1_Å": ["Si 2.5", "Ta 1.2", "Si 1.1"], "band": [[0.0, 0.0], [0.2, 0.07], [0.3, 0.09], [0.5, 0.51], [0.8, 0.76], [1.2, 1.44], [1.6, 1.09], [2.0, 0.4], [2.2, 0.02], [2.2, 0.43], [2.3, 0.56]], "band's_warnings": ["neb_end_point"], "other_bands'_tops_eV": ["1.82", "2.57 (unfinished)", "2.58 (unfinished)", "2.65 (unfinished)", "2.73 (unfinished)"], "moved_with_spin": false, "rise_in_the_cell's_pressure_from_start_to_top_GPa": 0.26}}], "run_times": ["a search for paths on the learned potential PET-MAD-S 1.6 (101 atoms): 2,067 s on 16 vCPUs (Intel Xeon).", "r²SCAN relaxations and elastic bands in our DFT code, for a guest in a void, 16 runs (101 atoms): 31 to 109 s each on one H100.", "searches for saddles and their ends with a learned potential, and not DFT, 6 runs (101 atoms): 13 to 54 s each on one shared H100.", "a search for paths on the learned potential PET-MAD-S 1.6, 2 runs (101 atoms): 2,335 to 2,407 s each on 4 vCPUs (AMD EPYC).", "searches for lower electronic states, and single points in r²SCAN, PBEsol and RPBE, in our DFT code, 7 runs (100 to 101 atoms): 45 to 130 s each on one H100.", "r²SCAN relaxation of an element's crystal in our DFT code (2 atoms): 18 s on 8 vCPUs (AMD EPYC).", "PBEsol relaxation of an element's crystal in our DFT code (2 atoms): 12 s on 8 vCPUs (AMD EPYC).", "RPBE relaxation of an element's crystal in our DFT code (2 atoms): 16 s on 8 vCPUs (AMD EPYC).", "searches for lower electronic states, and single points in r²SCAN, PBEsol and RPBE, in our DFT code, 2 runs (100 atoms): 38 to 43 s each on one H200."]}